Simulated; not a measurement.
{"material": "amorphous Ge₃₀Te₃₈Se₃₂", "family": "selector and phase-change alloys", "design": {"base": "Se", "second": "Te", "second_percent": 38, "third": "Ge", "third_percent": 30, "fourth": null, "fourth_percent": 0}, "nominal_atomic_percent": {"Ge": 30.0, "Se": 32.0, "Te": 38.0}, "method": "One cell of this glass, which learned potentials quenched from the melt and DFT then relaxed. One cell's values scatter about the glass's. The melts were cooled under a load, which was chosen to bring six trial glasses near their measured densities. So fast a quench leaves more disorder than a real glass has, and the composition may really crystallise or unmix. VASP then calculated the cells in r²SCAN+rVV10 at one k-point, without spin. A learned potential proposes how the ions follow a strain or a field, and directions in which it slides are pinned. That can leave one cell's modulus a fifth too high. The moduli are Voigt's averages, an upper bound. Neighbours are counted within 0.4 Å of the sum of their covalent radii but not across four-membered rings, and their means are over the atoms. The mean bond length averages each kind of bond's median. The formation energy is from the elements' crystals and molecules, with no correction. The electrons' responses are plain r²SCAN's. The spectrum is of independent electrons on a finer mesh, with the empty bands raised by HSE06's shift. Tauc's line is fitted where α is 100,000 to 400,000 per cm. The index is at 1550 nm, from that spectrum alone. The index leaves out the defects' absorption, below the Tauc gap or under 0.25 eV in r²SCAN. A nearly gapless cell's index can be a fifth from the others'.", "check_against_measurements": {"summary": "Against measurements on chalcogenide films and glasses, this method's mean error, and its root-mean-square error in a change, were: density 3% low and 4% (32 cases, and 1 with no value); Young's modulus 14% low and 20% (32 cases); index 7% high and 11% (18 cases); dielectric constant κ 4% high and 24% (8 cases, and 2 with no value); Tauc gap 22% low and 29% (27 cases). Over amorphous materials of all sorts, they were 1% high and 2% for 50 bond lengths, and 1% high and 13% for 53 coordination numbers. Between like materials the Tauc gap did no better than predicting no change. There were too few cases to judge dielectric constant κ. No formation energy or thermal conductivity was compared.", "properties": {"density": {"bar": "met", "least_change_taken_as_resolved": "10%"}, "Young's modulus": {"bar": "missed, with an error in a change of 20%, against a bar of 13% and 44% for predicting no change", "least_change_taken_as_resolved": "22%"}, "refractive index": {"bar": "missed, with an error in a change of 11%, against a bar of 3.5% and 22% for predicting no change", "least_change_taken_as_resolved": "13%"}, "mean bond length": {"bar": "missed, with an error in a change of 2.7% among films, against a bar of 2% and 22% for predicting no change", "least_change_taken_as_resolved": "4%"}, "mean coordination number": {"bar": "missed, with an error in a change of 13% (15% among films), against a bar of 10% and 69% for predicting no change", "least_change_taken_as_resolved": "17%"}}, "failed": {"Tauc gap, between like materials": "an error in a change of 29%, against a bar of 9% and 24% for predicting no change"}}, "atoms_in_the_cell": {"Ge": 30, "Se": 32, "Te": 38}, "density_g_per_cm3": 4.916, "youngs_modulus_gpa": 20.283, "mean_coordination": 2.66, "mean_bond_length_angstrom": 2.534, "formation_energy_ev_per_atom": -0.062, "bulk_modulus_gpa": 15.778, "shear_modulus_gpa": 7.888, "failures": [], "structure_from_the_learned_potential": {"cubic_cell_side_angstrom": 14.709, "positions_angstrom": {"Ge": [[0.309, 2.77, 8.711], [10.058, 2.75, 12.451], [1.38, 14.176, 9.572], [2.539, 10.901, 8.533], [12.427, 9.256, 3.491], [3.207, 3.847, 3.469], [0.134, 8.787, 6.647], [9.247, 12.887, 6.271], [9.826, 6.427, 8.645], [12.674, 4.713, 14.401], [0.72, 0.235, 6.093], [9.359, 9.132, 5.918], [12.195, 5.606, 11.267], [2.017, 6.769, 1.444], [3.562, 13.003, 0.251], [10.3, 1.722, 5.055], [1.327, 1.313, 1.206], [11.123, 9.072, 11.357], [1.237, 14.709, 13.19], [2.918, 13.582, 3.46], [12.766, 10.938, 14.393], [1.9, 9.453, 13.739], [6.88, 13.613, 4.361], [10.315, 12.484, 11.865], [10.568, 2.595, 1.638], [0.829, 11.944, 3.779], [6.675, 6.567, 6.397], [7.484, 14.103, 10.515], [3.983, 8.315, 11.364], [6.426, 2.076, 11.433]], "Se": [[9.867, 14.355, 10.457], [10.719, 7.359, 6.611], [10.183, 10.946, 7.227], [10.67, 0.65, 2.972], [14.304, 14.034, 4.228], [14.631, 13.543, 7.835], [13.234, 11.034, 2.038], [8.124, 3.684, 11.201], [3.239, 12.727, 9.836], [0.298, 13.953, 0.575], [7.847, 5.221, 7.954], [2.337, 1.617, 9.277], [12.914, 7.759, 10.575], [13.338, 10.274, 5.49], [0.126, 10.97, 13.121], [14.073, 4.746, 12.46], [2.26, 8.947, 5.562], [6.326, 1.036, 9.272], [8.949, 12.537, 3.936], [7.136, 5.974, 4.129], [4.388, 2.901, 12.285], [0.002, 2.492, 6.347], [13.614, 7.132, 3.366], [1.293, 2.31, 13.761], [3.508, 14.19, 12.856], [11.781, 11.186, 10.519], [14.552, 14.037, 11.402], [2.089, 9.145, 1.383], [7.052, 8.936, 6.562], [12.681, 2.502, 0.499], [6.907, 0.095, 12.711], [3.568, 0.501, 1.738]], "Te": [[6.723, 13.274, 6.923], [11.01, 9.064, 14.005], [0.2, 9.93, 8.999], [11.509, 4.209, 9.161], [5.901, 6.536, 11.304], [13.012, 1.96, 10.111], [2.742, 11.44, 5.934], [9.785, 9.024, 3.311], [5.006, 3.906, 1.429], [7.807, 2.551, 5.502], [13.952, 6.339, 6.927], [11.642, 13.284, 13.936], [6.924, 11.627, 10.074], [6.842, 7.782, 0.496], [1.004, 5.341, 8.889], [6.699, 1.304, 3.361], [10.357, 5.444, 13.247], [5.177, 12.014, 3.161], [8.882, 8.175, 10.425], [8.141, 11.145, 12.5], [3.414, 5.469, 14.394], [4.267, 4.545, 10.305], [10.949, 0.046, 6.923], [4.217, 10.365, 12.944], [1.705, 7.304, 12.215], [6.543, 8.32, 3.215], [2.592, 6.327, 3.885], [3.355, 0.064, 5.816], [4.135, 3.416, 5.935], [10.255, 4.81, 2.946], [7.646, 5.143, 0.501], [0.705, 3.011, 3.012], [14.003, 6.794, 0.88], [4.154, 5.991, 7.002], [4.303, 9.026, 8.874], [8.692, 2.038, 14.691], [6.261, 12.926, 0.755], [11.845, 3.822, 4.991]]}}, "structure_relaxed_by_dft": {"cubic_cell_side_angstrom": 14.778, "positions_angstrom": {"Ge": [[0.312, 2.631, 8.601], [9.982, 2.848, 12.653], [1.459, 14.195, 9.535], [2.611, 10.933, 8.416], [12.247, 9.279, 3.453], [3.269, 3.632, 3.525], [0.211, 8.703, 6.597], [9.272, 13.016, 6.353], [10.034, 6.47, 8.716], [12.812, 4.759, 14.376], [0.627, 0.026, 6.001], [9.388, 9.214, 6.028], [12.349, 5.501, 11.2], [2.089, 6.692, 1.482], [3.756, 13.071, 0.131], [10.264, 1.761, 5.032], [1.507, 1.247, 1.126], [11.275, 9.035, 11.359], [1.454, 14.722, 13.143], [2.765, 13.583, 3.189], [12.886, 11.033, 14.45], [1.89, 9.394, 13.881], [6.814, 13.727, 4.437], [10.524, 12.444, 11.792], [10.501, 2.883, 1.714], [0.387, 11.585, 3.851], [6.697, 6.663, 6.634], [7.565, 14.136, 10.727], [3.981, 8.35, 11.414], [6.586, 2.133, 11.566]], "Se": [[9.935, 14.158, 10.257], [10.888, 7.536, 6.669], [10.283, 11.077, 7.236], [10.496, 0.808, 2.853], [14.146, 13.82, 4.254], [14.701, 13.509, 7.879], [12.914, 11.246, 2.083], [8.176, 3.846, 11.265], [3.318, 12.726, 9.762], [0.553, 13.916, 0.456], [8.031, 5.265, 7.977], [2.391, 1.562, 9.164], [13.046, 7.677, 10.561], [13.439, 10.251, 5.473], [0.22, 11.017, 13.298], [14.156, 4.524, 12.428], [2.281, 8.887, 5.442], [6.407, 0.99, 9.461], [8.966, 12.826, 4.001], [6.955, 6.177, 4.312], [4.498, 2.948, 12.322], [14.66, 2.303, 6.264], [13.627, 7.256, 3.166], [1.374, 2.253, 13.752], [3.752, 14.291, 12.79], [12.072, 11.116, 10.559], [0.009, 14.001, 11.413], [2.004, 9.091, 1.465], [7.161, 9.013, 6.913], [12.62, 2.647, 0.607], [7.391, 0.284, 12.912], [3.777, 0.489, 1.61]], "Te": [[6.736, 13.277, 6.996], [11.176, 9.119, 14.019], [0.344, 9.806, 8.958], [11.571, 4.031, 9.189], [5.948, 6.601, 11.322], [13.137, 1.859, 10.102], [2.66, 11.424, 5.8], [9.463, 9.153, 3.396], [5.276, 4.308, 1.624], [7.784, 2.503, 5.584], [13.958, 6.299, 6.921], [11.866, 13.383, 13.824], [6.82, 11.663, 10.515], [6.22, 8.318, 0.856], [0.912, 5.215, 8.851], [6.542, 1.357, 3.464], [10.565, 5.567, 13.206], [5.186, 12.07, 3.155], [8.986, 8.297, 10.428], [8.396, 11.218, 12.727], [3.468, 5.294, 14.553], [4.396, 4.571, 10.29], [10.987, 0.131, 6.925], [4.088, 10.443, 12.99], [1.721, 7.298, 12.3], [6.454, 8.598, 3.588], [2.285, 6.062, 3.919], [3.218, 14.757, 5.622], [4.13, 3.495, 6.155], [10.184, 4.995, 3.153], [7.566, 5.821, 0.521], [0.716, 2.717, 3.027], [14.13, 6.885, 0.7], [4.183, 6.062, 7.242], [4.411, 9.123, 8.936], [8.461, 2.833, 0.139], [6.402, 12.903, 0.792], [11.863, 3.831, 5.004]]}}, "run_times": ["melt and quench on a learned NEP in LAMMPS, and an anneal on PET-MAD-S 1.6, 6 runs (100 atoms): 815 to 905 s each on 4 vCPUs (AMD EPYC).", "r²SCAN+rVV10 relaxation in VASP, 6 runs (100 atoms): 777 to 1,235 s each on 16 vCPUs (AMD EPYC).", "r²SCAN response to a field in VASP, 4 runs (100 atoms): 1,631 to 3,390 s each on 16 vCPUs (AMD EPYC, Intel Xeon).", "r²SCAN+rVV10 force constants in VASP, 4 runs (100 atoms): 535 to 868 s each on 16 vCPUs (AMD EPYC, Intel Xeon).", "r²SCAN+rVV10 elastic constants in VASP, 6 runs (100 atoms): 760 to 1,572 s each on 16 vCPUs (AMD EPYC, Intel Xeon).", "HSE06 levels in VASP, 4 runs (100 atoms): 159 to 241 s each on 16 vCPUs (AMD EPYC, Intel Xeon).", "r²SCAN optical spectrum in VASP, 4 runs (100 atoms): 416 to 957 s each on 16 vCPUs (AMD EPYC)."]}